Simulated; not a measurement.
{"formula": "Fe6CoNi", "space_group": "R-3m", "property": "Bader charges", "method": {"name": "r²SCAN, with Bader's analysis of the density", "program": "our DFT code", "known_error": "In our tests on over 100 crystals, our DFT code's and VASP's mean charges of an element differed by 0.01 e in the median, and by about 0.3 e at most, in perchlorates, where our DFT code's match a calculation with all the electrons."}, "notes": ["Sites are numbered by element in the order of the structure's list, and are given only where an element's atoms differ by 0.05 e or more.", "A Bader charge is not an oxidation state: in a salt it's usually smaller, and in an alloy it also counts how the atoms share the space.", "Our own script averages the atoms' charges, and gives any maximum of the density on a bond between two like atoms of a non-metal or metalloid to those atoms.", "Electrons between the atoms, as in an electride, count as an atom's unless the density has a maximum there.", "The remaining notes are on the crystal's structure and ground state.", "r²SCAN puts the magnetic metals Cr, Fe and Co too low in energy beside many of their compounds, so one that has been made can seem unstable, most of all where that element is among its competing phases.", "r²SCAN can give a metal moments that are too large, or that the real one lacks, and can choose the wrong order."], "structure": {"cell": {"a": 4.02, "c": 19.723}, "sites": [["Fe", "6c", 0, 0, 0.124], ["Fe", "6c", 0, 0, 0.249], ["Fe", "6c", 0, 0, 0.374], ["Co", "3a", 0, 0, 0], ["Ni", "3b", 0, 0, 0.5]], "relaxed_in": "r²SCAN", "starting_structure": "a calculated one from the Alexandria database"}, "values": {"mean_charges_e": {"Fe": 0.11, "Co": -0.26, "Ni": -0.41}, "charges_of_unlike_sites_e": {"Fe1": 0.2, "Fe2": -0.05, "Fe3": 0.18}, "mean_basin_volumes_Å3": {"Fe": 11.3, "Co": 11.9, "Ni": 12.3}}, "ground_state": {"method": "r²SCAN", "program": "our DFT code", "energy_above_hull_meV_per_atom": 12, "magnetic_order": "ferromagnetic"}, "run_times": {"this_property": ["Our DFT code, r²SCAN single point with Bader charges (8 atoms, 864 k-points, spin-polarised): 80 s on 4 vCPUs (AMD EPYC)."]}}